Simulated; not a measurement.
{"subject": "Diffusion of one Pb adatom on Si(111), with one H on each top Si atom", "series": ["Adatoms on Si(111), with one H on each top Si atom, in which the adatom changes"], "substrate": "The cell has H₁₈Si₅₄ and one adatom, in 11.53 × 11.53 Å at 120°, and is 25.5 Å high. The slab was cut from the bulk crystal, with 3 bilayers and an H-capped back. The lowest bilayer and its H are held. Its lattice constants are r²SCAN+rVV10's. The clean slab was relaxed in each semilocal method, also from one random shake, which found nothing lower by over 0.02 eV.", "method": {"r²SCAN+rVV10": "Plane-wave PAW in the DFT code, with a cutoff of 510 eV (the middle of a smooth one), 2 × 2 k-points centred on Γ, Gaussian smearing of 0.01 eV extrapolated to zero, and a dipole correction. Spin is collinear, with a free moment. Each site and saddle is converged to 0.03 eV/Å on DFT's own forces, and each saddle's DFT curvature along its path is negative or nearly zero, unless a doubt says otherwise. Forces had an SCF tolerance of 1e-6 eV an atom, which is looser than the default. Each energy had the default, and the program's search for lower electronic states.", "rev-vdW-DF2": "Converged in the same way in the same cell, with a cutoff of 510 eV. Its points began at r²SCAN+rVV10's, and it had no search of its own for other sites or paths.", "PBEsol": "Converged in the same way in the same cell, with a cutoff of 510 eV. r²SCAN+rVV10's points didn't give its barriers, so it had a search of its own, from those paths.", "HSE06+D3(BJ)": "Single points on r²SCAN+rVV10's structures, at 510 eV, with the search for lower electronic states. D3 has its published weights, under which its coefficients can jump along a path, so the barriers are HSE06's without it. Only each route's highest saddle was repeated.", "search": "The learned potential PET-MAD-S v1.6.0 and then PET-OMat-S v1.0.0, corrected to this case's 130 r²SCAN+rVV10 points, proposed the structures. From 8 unlike places it found 6 sites and traced 19 paths between sites. Exchange with the surface's atoms isn't covered. Every energy here is DFT's, but which sites a saddle joins, and the stability of each point in other directions, rest on that corrected potential. Two uncorrected potentials also relaxed starts on and between the surface's caps. DFT tried 4 proposals of theirs, which gave no site under the lowest until then. One more round let routes stop at minima beneath the surface that lie above the lowest site, and gave no clearly lower route on the corrected potential.", "left_out": "The energies have no zero-point or thermal part, and no spin–orbit coupling. The cell is neutral, and the surface has no defects but those named."}, "known_errors": ["Against 87 measured barriers on flat faces, mostly of metals, r²SCAN+rVV10's median error is 26% (0.08 eV), more often too high than too low, which misses our mark of 20%. Between cases that share an adatom or a substrate and differ by over 0.1 eV, it has the right order in 169 of 186 pairs, with a mean error of 47% of the mean difference. The measurements have errors too, and those of different laboratories sometimes differ severalfold. Only 9 of them aren't on metals (Ge(001), Si(001), TiO2(110), graphene), and there the median error is 31% (0.09 eV), or 26% in PBEsol.", "Against 26 measured adsorption energies of metal atoms, nearly all on metals, r²SCAN+rVV10's median error is 26% (0.53 eV; always guessing the measured median gives 15%), and it binds too strongly in 21. That misses our mark of 10%.", "A harder search from other starts, begun on another potential, was made for 19 random cases of this sort (4 slower ones, on the less symmetric faces above all, had not ended, and may do worse). It changed 1 of 18 barriers by over 0.03 eV (+0.12 eV), and 3 more had a value in only one of the searches. Rearranged structures are only met by chance, and it met one over 0.1 eV below the usual search's lowest in 4 of those cases. In one its lowest site was 0.1 eV (3%) lower.", "Thicker or wider slabs of this sort weren't tried with an adatom."], "meanings": "An adsorption energy is from the clean slab and the free atom, and is negative where the atom binds. A barrier for hopping is the highest saddle on the lowest route that was found from the adatom's lowest site to a copy of it, less that site's energy. A structure counts as rearranged, and not as a site, if an atom of the slab has left its place, or if the adatom lies over 2 Å below where it would touch the slab from above (by covalent radii). Hydrogen isn't counted in that height, and at a site the hydrogens may have turned, and one may have left its atom, by up to 4.2 Å.", "doubts": ["Some of these results are doubtful; see the notes after them."], "energies_eV": {"barrier for hopping, in the easiest direction": {"r²SCAN+rVV10": 0.622, "rev-vdW-DF2": 0.695, "PBEsol": 0.579, "HSE06": 0.71}, "adsorption energy": {"r²SCAN+rVV10": -1.265, "rev-vdW-DF2": -1.387, "PBEsol": -1.52, "HSE06+D3(BJ)": -1.476}}, "agreement_between_methods": ["The barrier for hopping spans 0.131 eV among these 4 methods, or 20% of their mean size.", "The adsorption energy spans 0.255 eV among these 4 methods, or 18% of their mean size.", "They agree on the sign of each energy that more than one of them gives."], "rates_per_second": {"about": "At 25, 100, 250 and 400 °C, for crossing one copy of that saddle from the site that its barrier counts from, by transition-state theory with no tunnelling or recrossing. Every method takes r²SCAN+rVV10's prefactors, which treat the adatom alone, on a held slab, as a quantum harmonic oscillator. The prefactors haven't been checked against measurements, and an error of 0.1 eV in a barrier changes a rate 49-fold at 25 °C and 5.6-fold at 400 °C.", "hopping, in the easiest direction": {"prefactor": "4.3e12, 4.3e12, 4.3e12, 4.3e12 (from vibrations of 0.6, 2.7 and 3.4 THz at the site, and 0.8 and 1.6 THz across the saddle)", "r²SCAN+rVV10": "1.3e2, 1.7e4, 4.3e6, 9.4e7", "rev-vdW-DF2": "7.7e0, 1.8e3, 8.6e5, 2.7e7", "PBEsol": "7.0e2, 6.5e4, 1.1e7, 2.0e8", "HSE06": "4.3e0, 1.1e3, 6.2e5, 2.1e7", "fastest_over_slowest": "1.6e2, 59, 18, 9.6"}}, "routes_in_r²SCAN+rVV10": {"barrier for hopping, in the easiest direction": "Routes of this height span the whole plane. On the corrected potential one of them has 8 moves, of 0.5, 0.5, 0.6, 0.5, 1.4, 0.5, 0.6 and 0.5 Å, and advances by (1.9, 3.3) Å."}, "sites_and_saddles_in_r²SCAN+rVV10": {"lowest site": {"nearest_neighbours_A": "1 H at 1.85, 1 Si at 2.71", "height_over_the_clean_slab's_outermost_atom_A": 1.16, "most_displaced_atom_of_the_slab": "H, by 2.19 Å, with its neighbours 1 Pb at 1.85 Å", "adatom's_Bader_charge_e": 0.6, "adatom's_Hirshfeld_moment_muB": 0.0, "highest_filled_and_lowest_empty_level_at_the_sampled_k_points_from_the_vacuum_eV": {"r²SCAN+rVV10": [-4.61, -3.61], "HSE06+D3(BJ)": [-4.83, -3.37]}, "atoms_around_the_adatom_A": "Pb 0.00 0.00 0.00; H 0.84 1.65 0.09; Si 0.77 -0.17 -2.60; H -3.05 -0.14 -1.17; H -1.19 3.16 -1.17; Si -1.14 0.95 -3.44; H -1.16 -3.48 -1.17; Si -3.07 -0.14 -2.68"}, "saddle of the hop": {"energy_over_the_lowest_site_eV": 0.622, "nearest_neighbours_A": "1 H at 2.43, 1 H at 2.46, 1 Si at 3.11, 1 Si at 3.15, 1 Si at 3.28", "height_over_the_clean_slab's_outermost_atom_A": 0.93, "most_displaced_atom_of_the_slab": "H, by 0.35 Å", "adatom's_Bader_charge_e": 0.26, "adatom's_Hirshfeld_moment_muB": 1.22, "cell's_moment_muB": 2.0, "highest_filled_and_lowest_empty_level_at_the_sampled_k_points_from_the_vacuum_eV": {"r²SCAN+rVV10": [-3.93, -3.49], "HSE06+D3(BJ)": [-3.99, -3.32]}, "adatom's_rough_share_of_the_motion_along_the_path": 0.84, "atoms_around_the_adatom_A": "Pb 0.00 0.00 0.00; H 1.05 -1.99 -0.93; H -1.21 1.93 -0.93; Si 0.91 -1.72 -2.43; Si -1.06 1.70 -2.43; Si -1.03 -0.57 -3.06; H 2.86 1.69 -0.91; H -3.07 -1.74 -0.90; Si 2.81 1.65 -2.40; Si -2.98 -1.69 -2.39"}, "other site 1": {"energy_over_the_lowest_site_eV": 0.001, "nearest_neighbours_A": "1 H at 1.85, 1 Si at 2.72", "height_over_the_clean_slab's_outermost_atom_A": 1.11, "most_displaced_atom_of_the_slab": "H, by 2.29 Å, with its neighbours 1 Pb at 1.85 Å", "adatom's_Bader_charge_e": 0.61, "adatom's_Hirshfeld_moment_muB": 0.0, "highest_filled_and_lowest_empty_level_at_the_sampled_k_points_from_the_vacuum_eV": {"r²SCAN+rVV10": [-4.6, -3.54]}, "atoms_around_the_adatom_A": "Pb 0.00 0.00 0.00; H 1.81 0.38 0.10; Si -0.03 1.00 -2.53; H 1.82 -2.29 -1.12; H -1.95 -2.34 -1.13; Si -0.05 -1.19 -3.40; Si 1.86 -2.32 -2.62; Si -1.95 -2.34 -2.63; H 3.87 1.01 -1.11; H -3.89 1.00 -1.11"}}, "in_the_other_searches": {"PBEsol": {"lowest site": {"nearest_neighbours_A": "1 H at 1.86, 1 H at 2.53, 1 Si at 2.74", "size_of_the_adatom's_moment_muB": 0.0}, "saddle of the easiest hop": {"nearest_neighbours_A": "1 H at 2.13, 1 H at 2.42, 1 Si at 2.76, 1 Si at 3.09, 1 Si at 3.18", "size_of_the_adatom's_moment_muB": 0.0}}}, "clean_surface": {"band_edges_on_a_Γ_centred_3x3_mesh_from_the_vacuum_eV": {"r²SCAN+rVV10": [-4.92, -3.63], "HSE06+D3(BJ)": [-5.15, -3.44]}, "the_same_at_the_k_points_of_the_adatom's_runs,_which_can_miss_the_edges": {"r²SCAN+rVV10": [-4.92, -3.63], "HSE06+D3(BJ)": [-5.15, -3.44]}}, "free_atom": {"moment_muB": {"r²SCAN+rVV10": 2.0, "rev-vdW-DF2": 2.0, "PBEsol": 2.0, "HSE06+D3(BJ)": 2.0}, "has_fractional_occupations_in": ["rev-vdW-DF2", "PBEsol"]}, "notes_on_the_results": {"doubts": ["The search in r²SCAN+rVV10 ended with a site or path that DFT hadn't converged and that might change a barrier.", "At the lowest site one Si–H bond has gone from 1.50 to 3.25 Å, with that H 1.85 Å from the adatom. So the adsorption energy includes a partial or whole reaction with the surface, and a hop may break and remake such bonds. Routes on which the atom carries that H away weren't counted, and may be far easier.", "In r²SCAN+rVV10, rev-vdW-DF2 and HSE06+D3(BJ) the spin differs between a site and its saddle. The barrier assumes that it changes freely, and a crossing of the two states elsewhere on the path could lie higher."]}, "run_times": ["r²SCAN+rVV10 relaxation of a clean slab (72 atoms): 49 s on 16 vCPUs (AMD EPYC).", "search for sites and paths on the learned potential PET-MAD-S v1.6.0 (73 atoms): 405 s on 8 vCPUs (AMD EPYC).", "r²SCAN+rVV10 single points that steer the search in the DFT code, 25 runs (73 atoms): 11 to 33 s each on one H100.", "search for sites and paths on the learned potential PET-OMat-S v1.0.0, corrected to the DFT points so far, 14 runs (73 atoms): 327 to 1,147 s each on 8 vCPUs (AMD EPYC, Intel Xeon).", "search for sites and paths on the learned potential PET-OMat-S v1.0.0, corrected to the DFT points so far, 4 runs (73 atoms): 348 to 1,017 s each on 16 vCPUs (AMD EPYC, Intel Xeon).", "r²SCAN+rVV10 points that settle a minimum, and its search for lower states, in the DFT code, 6 runs (73 atoms): 25 to 69 s each on one H100.", "r²SCAN+rVV10 points that settle a saddle, and its search for lower states, in the DFT code, 13 runs (73 atoms): 37 to 159 s each on one H100.", "search for sites between the caps, on the learned potential PET-MAD-S v1.6.0 (73 atoms): 57 s on 16 vCPUs (AMD EPYC).", "search for sites between the caps, on the learned potential PET-OMat-S v1.0.0 (73 atoms): 29 s on 16 vCPUs (Intel Xeon).", "r²SCAN+rVV10 single point of a clean slab, with the search for lower states, in the DFT code (72 atoms): 60 s on 16 vCPUs (AMD EPYC).", "r²SCAN+rVV10 states of a free atom in the DFT code (1 atoms): 174 s on 8 vCPUs (AMD EPYC).", "r²SCAN+rVV10 single point of a clean slab, for its band edges, in the DFT code (72 atoms): 6 s on one H200.", "r²SCAN+rVV10 single points for the adatom's vibrations in the DFT code, 2 runs (73 atoms): 16 to 19 s each on one H100.", "rev-vdW-DF2 relaxation of a clean slab, 2 runs (72 atoms): 23 to 64 s each on 16 vCPUs (AMD EPYC).", "rev-vdW-DF2 single point of a clean slab, with the search for lower states, in the DFT code (72 atoms): 39 s on 16 vCPUs (AMD EPYC).", "rev-vdW-DF2 states of a free atom in the DFT code (1 atoms): 73 s on 8 vCPUs (AMD EPYC).", "rev-vdW-DF2 points that settle a saddle, and its search for lower states, in the DFT code, 3 runs (73 atoms): 33 to 56 s each on one H100.", "rev-vdW-DF2 points that settle a minimum, and its search for lower states, in the DFT code, 3 runs (73 atoms): 24 to 49 s each on one H100.", "PBEsol relaxation of a clean slab, 2 runs (72 atoms): 12 to 44 s each on 16 vCPUs (AMD EPYC).", "PBEsol single point of a clean slab, with the search for lower states, in the DFT code (72 atoms): 54 s on 16 vCPUs (AMD EPYC).", "PBEsol states of a free atom in the DFT code (1 atoms): 90 s on 8 vCPUs (AMD EPYC).", "PBEsol points that settle a saddle, and its search for lower states, in the DFT code, 8 runs (73 atoms): 31 to 86 s each on one H100.", "PBEsol points that settle a minimum, and its search for lower states, in the DFT code, 4 runs (73 atoms): 30 to 52 s each on one H100.", "PBEsol single points that steer the search in the DFT code, 10 runs (73 atoms): 10 to 28 s each on one H100.", "HSE06+D3(BJ) single point of a clean slab, with the search for lower states, in the DFT code (72 atoms): 23 s on one H100.", "HSE06+D3(BJ) states of a free atom in the DFT code (1 atoms): 177 s on 8 vCPUs (AMD EPYC).", "HSE06+D3(BJ) single point of a clean slab, for its band edges, in the DFT code (72 atoms): 10 s on one H100.", "HSE06+D3(BJ) single points, with the search for lower states, in the DFT code (73 atoms): 43 s on one H100."]}